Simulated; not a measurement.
{"step": "CHCHCHC* + O* → CCHCHC* + OH*", "face": "Mo(110)", "about": "Part of a network of reactions for the thermal atomic layer deposition of Mo on itself. The slab was cut from the crystal at rev-vdW-DF2's lattice (a = 3.149 Å), and is 6.7 Å thick, with its lowest 50% of atoms held. In rev-vdW-DF2's tests of this slab with Cl, CO and an adatom, a finer k-mesh than the energies' moved an energy of adsorption by up to 0.03 eV (1.5%), a wider cell (where the site was the same) by 0.02 eV (0.8%), and more held layers by 0.02 eV (0.9%), where the percentages are of those energies' mean size. ", "method": "Plane-wave PAW DFT in our DFT code. rev-vdW-DF2 made the structures and vibrations, from starts that learned potentials proposed, and r²SCAN+rVV10, optB88-vdW and RPBE are single points on those structures. optB88-vdW is close kin to rev-vdW-DF2, so their agreement shows little, and RPBE has no dispersion, so it binds large fragments too weakly. A star marks what is adsorbed. Each fragment is alone in its cell on a clean face, where a film that grows is crowded and rough. Energies are electronic, with no zero-point energy unless they say so. The slab is Mo64, with its lowest 32 atoms held, in a cell of 1.12 nm² by 22.5 Å, with a dipole correction. Its k-mesh is 2×2 shifted for structures and 3×3 for energies, which are extrapolated from a Gaussian smearing of 0.2 eV. Each energy had a search for lower electronic states. rev-vdW-DF2's also tested for a magnet, and the other methods have spin only where it found one. Wavenumbers are with the slab held still, so by the reduced mass the stretch of a bond to one of its atoms is too low, by up to about half where that atom is much the lighter. Reactants and products are each at their lowest found, and apart, from runs that aren't among those timed here. Atoms count as bonded within 1.22 times the sum of their covalent radii plus 0.1 Å, and hollows of different stacking aren't told apart.", "search": "The learned potential PET-MAD began 18 scans and 40 guesses with the bonds half made, and refined the lowest, which it also tried at 24 other places. Another learned potential climbed from 32 copies of the lowest tops. DFT tried 2 of the lowest paths, and a lower one may exist. Moves between sites and conformers are taken to be faster than the step. One calculator jumped between all these structures, which is the likely cause of any warning on its trajectory's energy.", "known_errors": ["Against 15 barriers of small molecules on Ru, Rh, Ir and NiAl, derived from measurements (three are those of functionals that match molecular beams, one of them RPBE), the mean absolute error was 0.41 eV (46% of the mean size) in rev-vdW-DF2, 0.50 (55%) in r²SCAN+rVV10, 0.35 (39%) in optB88-vdW and 0.16 (18%) in RPBE. On average rev-vdW-DF2 put the 7 from the gas 0.56 eV (77%) too low, the 5 splittings on the surface 0.29 eV (31%) too low and the 3 recombinations 0.28 eV (22%) too high. In rev-vdW-DF2, 29 differences between them of over 0.2 eV (0.87 on average) were 58% off, and 86% had the right sign. So rev-vdW-DF2 missed our pass mark (0.2 eV and 25%, with differences under 50% off and 85% right in sign). RPBE met it. Trends between faces are barely tested. No measured case had a halogen, a precursor or a large ligand, or was on Mo or a silicide.", "A random 162 steps were searched again on PET-MAD alone, about three times as hard and from another seed. In rev-vdW-DF2 its top was over 0.1 eV lower (about 14% of a typical barrier) in 24, and that much higher in 11. Only 10 of the lower ones were converged saddles that lead to the products, and those were at most 0.5 eV lower.", "As a test of the program alone, VASP made r²SCAN+rVV10 single points on the same structures for 1099 steps of smaller fragments without spin. Its barriers differed from our DFT code's by a mean 0.004 eV (0.6% of their mean size), and by at most 0.03."], "outcome": "The top is a saddle that was converged on DFT's forces, with a negative curvature along its mode. DFT relaxations from its two sides gave the structures before and after it. Those could stop at 0.05 eV/Å, so either may be a shelf and no true minimum.", "top_above_the_reactants_eV": {"rev-vdW-DF2": 1.34, "r²SCAN+rVV10": 1.41, "optB88-vdW": 1.4, "RPBE": 1.36, "range": "0.07 eV, 5% of their mean size (0.07 eV without RPBE)"}, "reaction_energy_eV": {"rev-vdW-DF2": 0.81, "r²SCAN+rVV10": 0.79, "optB88-vdW": 0.82, "RPBE": 0.8, "range": "0.03 eV, 4% of their mean size (0.03 eV without RPBE)", "signs": "agree"}, "rates": {"about": "By transition-state theory, at kT/h over the highest in free energy of the top and the two sides, with no tunnelling, diffusion or count of equivalent paths. Where two fragments meet, a constant is per site, and is to be multiplied by both coverages. The adsorbate's atoms vibrate harmonically on a rigid slab, with imaginary modes and those under 50 cm⁻¹ raised to that, which understates the entropy of what is loosely bound.", "°C": [200, 300, 400], "forward": {"rev-vdW-DF2_zero_point_change_to_the_top_eV": -0.12, "rev-vdW-DF2_prefactor_over_the_top_at_300_°C_per_s": "9.0e+12", "log10_rate_constant_per_s": {"rev-vdW-DF2": [-0.1, 2.2, 3.8], "r²SCAN+rVV10": [-0.9, 1.6, 3.3], "optB88-vdW": [-0.7, 1.7, 3.4], "RPBE": [-0.3, 2.0, 3.7], "range": [0.8, 0.6, 0.5], "range_without_RPBE": [0.8, 0.6, 0.5]}}, "backward": {"rev-vdW-DF2_zero_point_change_to_the_top_eV": -0.13, "rev-vdW-DF2_prefactor_over_the_top_at_300_°C_per_s": "4.4e+12", "log10_rate_constant_per_s": {"rev-vdW-DF2": [8.4, 9.1, 9.7], "r²SCAN+rVV10": [7.4, 8.3, 9.0], "optB88-vdW": [7.9, 8.7, 9.3], "RPBE": [8.0, 8.9, 9.4], "range": [1.0, 0.8, 0.7], "range_without_RPBE": [1.0, 0.8, 0.7]}}}, "in_rev-vdW-DF2": {"apart": {"CHCHCHC*": "C to 3 Mo (×2); C to 1 Mo (×2); H to 1 Mo", "O*": "O to 3 Mo", "CCHCHC*": "C to 3 Mo (×2); C to 2 Mo; C to 1 Mo", "OH*": "O to 3 Mo"}, "along_the_path": {"before": {"eV_against_the_top_on_the_structures_mesh": -1.25, "parting_C6–H7_Å": 1.12, "forming_H7–O8_Å": 2.48, "bonded": "C to 3 Mo (×2); C to 1 Mo; C to 2 Mo; O to 3 Mo"}, "top": {"eV_against_the_top_on_the_structures_mesh": 0.0, "parting_C6–H7_Å": 1.59, "forming_H7–O8_Å": 1.23, "bonded": "C to 3 Mo (×2); C to 1 Mo (×2); H to 1 Mo; O to 3 Mo"}, "after": {"eV_against_the_top_on_the_structures_mesh": -0.6, "parting_C6–H7_Å": 3.33, "forming_H7–O8_Å": 0.97, "bonded": "C to 3 Mo (×2); C to 1 Mo; C to 2 Mo; O to 3 Mo"}}, "at_the_top": {"bonds_to_the_slab_Å": {"C1–Mo(s)": [2.05, 2.18, 2.22], "C2–Mo(s)": [2.35], "C4–Mo(s)": [2.55], "C6–Mo(s)": [2.11, 2.2, 2.21], "H7–Mo(s)": [1.97], "O8–Mo(s)": [2.08, 2.15, 2.23]}, "own_bonds_Å": {"C1–C2": 1.42, "C2–H3": 1.1, "C2–C4": 1.45, "C4–H5": 1.1, "C4–C6": 1.43, "H7–O8": 1.23}, "bader_charge_e": -2.56, "bader_charges_e": {"C1": -0.84, "C2": -0.12, "H3": 0.04, "C4": -0.1, "H5": 0.04, "C6": -0.88, "H7": 0.41, "O8": -1.11}, "work_function_eV": {"clean": 4.84, "with_it": 4.65}, "d_band_centre_of_the_bonded_atoms_when_clean_eV": -0.21, "largest_move_of_a_slab_atom_Å": 0.14, "wavenumbers_cm-1": "1454i 191 231 276 309 329 349 389 443 463 474 499 730 755 824 870 998 1150 1184 1296 1350 1514 2992 3017", "structure_Å": "C1 0.00 0.00 1.41; C2 0.61 0.94 2.29; H3 1.35 0.65 3.05; C4 0.15 2.31 2.26; H5 0.57 3.00 3.01; C6 -0.96 2.67 1.43; H7 -1.47 4.15 1.75; O8 -1.84 5.27 1.42; Mo(s) -0.42 -1.54 0.13; Mo(s) -1.43 1.02 0.05; Mo(s) 1.46 0.95 0.10; Mo(s) 0.54 3.45 0.01; Mo(s) -2.35 3.54 0.10; Mo(s) -3.24 6.17 0.07; Mo(s) -0.44 6.07 0.09"}}, "run_times": ["a search for a fragment's poses with the learned potential PET-MAD (71 atoms): 246 s on 16 vCPUs (AMD EPYC).", "a search for a step's saddles with the learned potential PET-MAD (72 atoms): 764 s on 16 vCPUs (AMD EPYC).", "rev-vdW-DF2 search for a saddle and its ends in our DFT code, with the learned potential PET-MAD choosing the steps (72 atoms): 515 s on 16 vCPUs (AMD EPYC).", "rev-vdW-DF2 relaxation of a slab in our DFT code (64 atoms): 29 s on 16 vCPUs (AMD EPYC).", "rev-vdW-DF2 single point on a slab in our DFT code, with a search for lower electronic states, 3 runs (64 to 72 atoms): 19 to 393 s each on 16 vCPUs (AMD EPYC).", "r²SCAN+rVV10 single point on a slab in our DFT code, with a search for lower electronic states, 2 runs (64 to 72 atoms): 123 to 205 s each on 16 vCPUs (AMD EPYC).", "optB88-vdW single point on a slab in our DFT code, with a search for lower electronic states, 2 runs (64 to 72 atoms): 37 to 65 s each on 16 vCPUs (AMD EPYC).", "RPBE single point on a slab in our DFT code, with a search for lower electronic states, 2 runs (64 to 72 atoms): 32 to 47 s each on 16 vCPUs (AMD EPYC).", "searches for saddles and their ends with a learned potential, and not DFT (72 atoms): 18 s on one shared H100.", "rev-vdW-DF2 force constants of an adsorbate by finite differences in our DFT code, 2 runs (72 atoms): 441 to 484 s each on 16 vCPUs (AMD EPYC)."]}